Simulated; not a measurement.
{"formula": "MgAu2Zn2Ga2", "space_group": "C2/m", "property": "optical response and colour of a metal", "method": {"name": "r²SCAN", "program": "dft", "known_error": "In our tests on 21 metals, its reflectance near 633 nm missed the measured one by 4 percentage points in the median, but by 19 to 28 in copper, TiN and AuAl₂, and in an earlier test by 38 in VN."}, "notes": ["The spectrum is that of independent particles, without local fields or spin–orbit coupling. The free electrons' damping isn't calculated, but taken as 0.1 eV. The transitions between bands are smeared by 0.1 eV, and their lifetimes, which would smooth peaks and dips, are left out.", "A reflectance is a flat surface's at normal incidence, and the colour is that of its mirror reflection in daylight. They and ε are means over polarisations. The film is free-standing and has that mean ε, and the sunlight is AM1.5G. The sphere is far smaller than the wavelength, and a value for a range is a mean over photon energy. The dip is the lowest clear local minimum from 390 to 750 nm, and its place is only rough.", "r²SCAN puts the filled d bands of Au too high, so any transitions from them begin too low, in a true metal by some tenths of an eV.", "The lowest plasmon is taken as the first energy at which ε₁ rises through zero with an ε₂ under 2, or under 5 if that zero is sharp. The strongest peak of energy loss can lie far higher. Over 8 eV ε₁ often grazes zero, so the plasmon can be many eV wide, and another zero could have counted. Its energy hasn't been tested against measurement."], "structure": {"cell": {"a": 7.596, "b": 4.389, "c": 7.646, "beta": 108.96}, "sites": [["Mg", "2a", 0, 0, 0], ["Au", "4i", 0.2545, 0, 0.7615], ["Zn", "4i", 0.1325, 0, 0.4], ["Ga", "4i", 0.3984, 0, 0.1966]], "relaxed_in": "r²SCAN", "starting_structure": "a calculated one from the Alexandria database"}, "values": {"unscreened_plasma_energy_of_free_electrons_eV": 7.56, "least_unscreened_plasma_energy_over_polarisations_eV": 7.21, "polarisation_of_plasmon_and_onset": "none, as they are those of the mean ε", "lowest_plasmon_eV": 13.39, "interband_onset_eV": null, "reflectance_percent": {"450 nm": 73, "550 nm": 63, "633 nm": 59, "650 nm": 59}, "permittivity_at_633_nm": {"ε1": -2.5, "ε2": 24}, "dip_in_reflectance": {"wavelength_nm": 650, "reflectance_percent": 59}, "interband_ε2": {"0.5 eV": 38, "0.75 eV": 27, "1 eV": 20, "1.25 eV": 17, "1.5 eV": 18, "2 eV": 24, "3 eV": 12, "5 eV": 3.5}, "plasmonic_quality_−ε1/ε2_at_633_nm": 0.1, "colour_CIELAB": {"L*": 84, "a*": -1, "b*": -8, "C*": 8}, "sunlight_absorbed_by_an_opaque_piece_percent": 29, "daylight_through_a_10_nm_film_percent": 15, "width_of_hyperbolic_range_eV": 0.0, "absorption_of_a_small_sphere_in_water_um2_per_um3": {"400 to 700 nm": 10, "700 to 1350 nm": 4.9}, "mean_interband_ε2_from_800_to_2500_nm": 23}, "ground_state": {"method": "r²SCAN", "program": "dft", "energy_above_hull_meV_per_atom": 66, "magnetic_order": "none"}, "notes_on_the_results": {"notes": ["The free electrons' plasma energy is 7.56 eV (7.7 at 3° from a, 7.7 along b and 7.2 nearly perpendicular to the ab plane). With the transitions between bands, the lowest plasmon lies at 13.39 eV, where the mean ε₁ rises through zero and ε₂, with the free electrons' part, is 1.1.", "Up to 8 eV, the mean ε₂ of the transitions between bands has a local peak of 29 at 2.3 eV. It is already over 1 at 0.3 eV, the lowest energy that is looked at, so no onset is given. A clear window, in which it stays under 1 just above the plasmon, is looked for only where the plasmon lies under 5 eV.", "At 633 nm, by axis, ε is −5.1 + 23i along b, −4.8 + 23i along a and 2.5 + 24i perpendicular to the ab plane. Depending on the polarisation, the reflectance runs from 55 to 60%, a contrast of 5 points.", "The absorption of a small sphere of it in water has no strong, clear peak between 0.5 and 5 eV, but rises to 142 μm² per μm³ by 5 eV. The sphere's plasmon needs ε₁ near −3.5 and a small ε₂.", "From 1.72 eV to 2.08 eV, ε₁ is negative for one polarisation and positive for another. But to count as hyperbolic it has to be larger in size than ε₂ in both, and no such range is 0.05 eV wide. Within that stretch it comes nearest at 1.88 eV, where ε is −6.3 + 23i along b and 2.6 + 22i perpendicular to the ab plane.", "The remaining notes are on the crystal's structure and ground state.", "The crystal's structure is within 0.1 Å of space group R-3m."]}, "run_times": {"this_property": ["r²SCAN single point with independent-particle optics (7 atoms, 500 k-points, 87 bands, k·p interpolation between the k-points): 1.9 min on 4 vCPUs (AMD EPYC)."]}}